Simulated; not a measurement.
{"material": "amorphous SiO₂/largely crystalline HfO₂ with an oxide layer of 75% V and 25% Sn", "family": "dipole layers between amorphous silica and largely crystalline hafnia", "design": {"dopant": "Sn", "codopant": "V", "share": 75}, "added_cations_1e14_per_cm2": {"Sn": 1.81, "V": 5.44}, "method": "Learned potentials made this structure. NEP89 quenched the two films, and PET-MAD relaxed them, and then, with every mass set to 25 u, melted the middle of the stack at 5000 K, held it at 3200 K for 4.5 ps, cooled it to 1400 K in 9 ps and then to 100 K, and relaxed it. r²SCAN at 500 eV (PAW, Γ point, dipole correction) then relaxed it for up to 12 steps, towards 0.12 eV/Å. Atoms tagged 0 stayed where the potentials put them, and those tagged 2 moved as one body. The undoped stacks' and crystalline oxides' values were calculated beforehand in the DFT code, with the same PAW files. A threshold shift is the vacuum step of a blank, which is the same stack with a layer of HfO₂, less this stack's.", "check_against_measurements": "This method missed its check: for six elements, differences between mean shifts were 0.32 V off, where 0.25 was allowed and predicting no change gives 0.44. That supports a large change's direction, and not its size. The other quantities are unchecked. No measured shift was compared for Sn. No measured shift was compared for V.", "limits": "There is no silicon channel, gate metal or fixed charge, and the layer was put at the interface by hand. The potentials have no explicit long-range electrostatics. PET-MAD's energies favour large dipoles more than r²SCAN's do, so it probably exaggerates differences between layers. The slab's free faces can set its gap. The melt's height is fixed by an assumed volume for each oxide, which the added thickness mostly repeats.", "note": "This is one small glass. Its step scatters from glass to glass by 0.6 to 1.2 V, depending on the layer, so only the mean of many is a prediction. A state's shares are as the DFT code divides it among the atoms, and another division would give other shares.", "zero_of_the_shifts": "The blank only adds HfO₂ to HfO₂, which should shift nothing, yet its vacuum step lies 0.26 ± 0.05 V from that of the stack with no layer, for an unknown cause. So the zero of these shifts is unsure by about that much, and those from the blank were mostly more negative than the measured ones. This layer's mean shift is negative from the blank and positive from the stack with no layer, so the calculation doesn't show which way it moves a threshold.", "threshold_shift_of_all_cells_V": {"mean": -0.144, "standard_error": 0.078, "cells": 119, "mean_from_the_stack_with_no_layer": 0.134}, "r2SCAN": {"vacuum_step_hafnia_less_silica_eV": -1.183, "slab_gap_eV": 2.063, "highest_filled_state_shares": {"Si": 0.0, "O": 0.96, "Hf": 0.02, "V": 0.01, "Sn": 0.01}, "lowest_empty_state_shares": {"Si": 0.02, "O": 0.26, "Hf": 0.0, "V": 0.72, "Sn": 0.0}, "threshold_shift_V": -0.601, "largest_force_left_eV_per_angstrom": 0.128, "dopants": {"Sn": {"effective_coordination_number": 4.45, "oxygen_bond_angstrom": 1.968, "share_of_its_oxygens_on_Si": 0.56, "share_of_its_oxygens_on_Hf": 0.33}, "V": {"effective_coordination_number": 3.98, "oxygen_bond_angstrom": 1.737, "share_of_its_oxygens_on_Si": 0.25, "share_of_its_oxygens_on_Hf": 0.62}}, "Si_O_Si_bridges": 42, "oxygens_on_one_Si": 12, "O_O_bonds": 0}, "structure_from_the_learned_potentials": {"cell_angstrom": [10.5, 10.5, 30.0], "elements": "Si Si Si O O Si O Si O O O O O Si O Si O Si O O O Si O O Si O O O O O Si Si Si O Si Si O Si O O O O Si O Si O O O O O Si Si O O O Si Si O O O Si O O Si O O O O O O O O O O Hf O Hf Hf Hf O O Hf O O O O O O Hf Hf O Hf Hf O O Hf Hf O O Hf Hf Hf O O O Hf O Hf O Hf Hf O O O O O Hf O O Hf O O O O O O O O O O Hf O O O O O Hf O O Hf O O O Hf O O V O V Sn O O O O O V O O O O V O O O O V O O V Sn O", "tags": "011111111000010101011101111100100011001111100111110000000001000010010111211122221121122112212122121221212111221211121122111121211211222121222221111111111111111111111111111", "positions_angstrom": [[6.223, 4.49, 6.605], [5.893, 4.173, 9.676], [8.397, 2.743, 10.678], [2.912, 2.536, 12.403], [0.866, 6.706, 17.206], [1.72, 5.942, 10.291], [1.141, 4.882, 9.25], [9.997, 8.088, 14.127], [10.313, 9.008, 12.82], [4.187, 0.811, 5.954], [7.568, 8.087, 6.056], [6.368, 3.982, 8.133], [7.666, 4.291, 5.857], [5.437, 0.296, 11.682], [9.73, 7.758, 7.537], [1.547, 2.178, 13.211], [4.166, 2.169, 8.148], [9.285, 3.523, 13.231], [9.373, 4.705, 7.791], [8.842, 4.971, 12.655], [0.915, 0.908, 12.409], [1.197, 9.842, 12.676], [4.89, 8.663, 6.409], [8.32, 9.389, 17.427], [4.905, 8.044, 12.362], [5.487, 5.718, 9.802], [5.139, 8.06, 10.755], [5.462, 1.756, 12.421], [3.679, 10.112, 8.248], [10.27, 10.38, 7.265], [7.436, 0.103, 9.439], [9.988, 9.17, 8.278], [6.169, 7.696, 6.865], [6.127, 0.39, 8.43], [6.193, 7.167, 9.914], [4.421, 2.948, 11.983], [9.416, 6.224, 5.507], [9.2, 7.764, 6.002], [9.744, 3.46, 10.169], [2.516, 5.244, 11.52], [5.993, 7.08, 13.042], [0.581, 7.063, 10.756], [1.578, 8.274, 10.174], [8.571, 9.499, 8.956], [10.389, 3.931, 8.804], [6.812, 10.308, 10.936], [8.21, 1.506, 9.663], [7.633, 7.019, 10.653], [2.675, 7.154, 9.665], [8.616, 2.398, 12.24], [9.216, 4.729, 6.161], [3.746, 9.859, 6.628], [6.428, 7.874, 8.488], [5.076, 3.48, 5.999], [2.205, 9.547, 6.087], [0.645, 10.102, 5.931], [0.906, 2.618, 6.262], [0.977, 9.071, 8.899], [0.717, 1.18, 5.459], [4.685, 3.334, 10.407], [3.995, 2.358, 6.528], [5.842, 6.102, 6.566], [2.51, 2.918, 6.136], [4.596, 0.791, 8.911], [4.367, 0.625, 10.487], [0.59, 2.769, 7.882], [10.373, 3.712, 5.585], [2.001, 9.272, 11.379], [10.183, 8.895, 5.236], [4.682, 4.366, 12.78], [4.951, 9.642, 12.715], [0.415, 3.344, 13.146], [9.793, 4.676, 22.942], [0.22, 4.144, 16.827], [8.114, 4.697, 19.339], [1.818, 1.722, 14.776], [1.044, 0.542, 23.235], [6.293, 8.45, 24.332], [2.789, 3.203, 24.334], [6.293, 9.924, 22.942], [0.741, 3.409, 20.313], [9.692, 2.099, 20.529], [6.292, 1.951, 22.749], [6.101, 0.586, 19.229], [4.69, 8.623, 21.18], [4.541, 1.907, 24.707], [1.043, 1.912, 24.707], [1.138, 8.706, 20.783], [6.172, 2.105, 20.636], [9.793, 3.205, 24.334], [2.794, 9.926, 22.948], [9.958, 7.298, 20.585], [6.29, 3.202, 24.333], [4.995, 5.395, 17.447], [1.043, 7.16, 24.707], [9.796, 8.454, 24.336], [1.17, 10.185, 19.33], [2.793, 1.954, 22.748], [8.183, 8.52, 20.544], [4.542, 0.54, 23.233], [4.54, 5.788, 23.227], [9.247, 2.778, 16.61], [6.296, 7.2, 22.745], [4.541, 6.12, 21.099], [8.039, 1.907, 24.705], [7.888, 10.032, 19.262], [9.783, 0.501, 19.196], [2.53, 2.422, 20.544], [8.044, 7.157, 24.7], [1.042, 5.793, 23.231], [6.45, 7.316, 20.672], [1.039, 4.354, 24.76], [7.877, 3.346, 20.808], [9.849, 5.702, 19.255], [4.553, 0.67, 21.085], [4.541, 4.348, 24.755], [1.264, 5.111, 18.612], [2.908, 6.307, 19.108], [9.799, 1.956, 22.75], [2.794, 8.452, 24.334], [3.235, 9.172, 19.268], [6.41, 5.816, 19.368], [9.134, 2.977, 18.683], [7.952, 0.796, 21.041], [8.041, 4.349, 24.756], [8.714, 6.88, 16.904], [9.795, 9.926, 22.947], [5.964, 3.26, 18.802], [6.045, 8.716, 19.178], [6.292, 4.674, 22.942], [2.795, 7.517, 20.695], [8.159, 6.077, 21.111], [4.544, 7.155, 24.7], [2.792, 7.203, 22.747], [9.803, 7.206, 22.748], [10.094, 1.058, 15.944], [8.041, 5.788, 23.229], [1.159, 6.163, 21.053], [2.79, 4.676, 22.945], [8.042, 0.538, 23.234], [4.545, 9.597, 24.759], [8.041, 9.598, 24.759], [1.045, 9.602, 24.764], [4.487, 4.882, 19.458], [7.179, 3.794, 10.572], [2.822, 3.811, 19.017], [4.739, 9.772, 19.879], [0.968, 0.899, 21.092], [1.062, 0.239, 15.566], [0.974, 5.588, 15.593], [10.287, 8.406, 18.794], [10.254, 8.887, 15.552], [1.8, 9.726, 14.191], [0.363, 6.724, 14.124], [8.442, 7.734, 13.975], [6.382, 3.204, 17.081], [3.497, 7.313, 12.8], [4.503, 3.305, 20.845], [2.534, 1.124, 19.129], [2.249, 4.907, 14.08], [4.21, 4.878, 16.088], [8.853, 3.378, 14.759], [5.1, 3.317, 15.866], [2.582, 4.833, 16.651], [7.661, 4.34, 17.103], [9.562, 8.195, 17.146], [4.407, 5.937, 14.839], [7.27, 1.845, 16.788], [3.389, 5.55, 13.05], [7.81, 6.596, 12.55], [1.605, 10.297, 17.054]]}, "structure_after_r2SCAN": {"cell_angstrom": [10.5, 10.5, 30.0], "elements": "Si Si Si O O Si O Si O O O O O Si O Si O Si O O O Si O O Si O O O O O Si Si Si O Si Si O Si O O O O Si O Si O O O O O Si Si O O O Si Si O O O Si O O Si O O O O O O O O O O Hf O Hf Hf Hf O O Hf O O O O O O Hf Hf O Hf Hf O O Hf Hf O O Hf Hf Hf O O O Hf O Hf O Hf Hf O O O O O Hf O O Hf O O O O O O O O O O Hf O O O O O Hf O O Hf O O O Hf O O V O V Sn O O O O O V O O O O V O O O O V O O V Sn O", "tags": "011111111000010101011101111100100011001111100111110000000001000010010111211122221121122112212122121221212111221211121122111121211211222121222221111111111111111111111111111", "positions_angstrom": [[6.223, 4.49, 6.605], [5.968, 4.208, 9.678], [8.44, 2.742, 10.689], [3.011, 2.62, 12.308], [1.084, 6.944, 17.127], [1.756, 5.955, 10.28], [1.136, 4.9, 9.256], [10.173, 8.157, 14.158], [10.39, 9.122, 12.86], [4.187, 0.811, 5.954], [7.568, 8.087, 6.056], [6.368, 3.982, 8.133], [7.666, 4.291, 5.857], [5.487, 0.341, 11.676], [9.73, 7.758, 7.537], [1.656, 2.266, 13.113], [4.166, 2.169, 8.148], [9.4, 3.575, 13.193], [9.373, 4.705, 7.791], [8.923, 5.017, 12.63], [1.025, 0.974, 12.35], [1.293, 9.911, 12.646], [4.89, 8.663, 6.409], [8.876, 9.701, 17.511], [5.02, 8.114, 12.363], [5.581, 5.748, 9.859], [5.209, 8.108, 10.754], [5.549, 1.808, 12.393], [3.679, 10.112, 8.248], [10.27, 10.38, 7.265], [7.447, 0.121, 9.427], [9.988, 9.17, 8.278], [6.169, 7.696, 6.865], [6.127, 0.39, 8.43], [6.267, 7.204, 9.932], [4.526, 2.999, 11.929], [9.416, 6.224, 5.507], [9.2, 7.764, 6.002], [9.791, 3.438, 10.175], [2.613, 5.285, 11.49], [6.169, 7.22, 13.026], [0.634, 7.076, 10.786], [1.61, 8.282, 10.162], [8.571, 9.499, 8.956], [10.389, 3.931, 8.804], [6.852, 10.334, 10.935], [8.22, 1.524, 9.654], [7.73, 7.097, 10.642], [2.69, 7.163, 9.618], [8.685, 2.43, 12.253], [9.216, 4.729, 6.161], [3.746, 9.859, 6.628], [6.428, 7.874, 8.488], [5.076, 3.48, 5.999], [2.205, 9.547, 6.087], [0.645, 10.102, 5.931], [0.906, 2.618, 6.262], [0.977, 9.071, 8.899], [0.717, 1.18, 5.459], [4.757, 3.351, 10.355], [3.995, 2.358, 6.528], [5.842, 6.102, 6.566], [2.51, 2.918, 6.136], [4.596, 0.791, 8.911], [4.399, 0.645, 10.493], [0.59, 2.769, 7.882], [10.373, 3.712, 5.585], [2.055, 9.288, 11.35], [10.183, 8.895, 5.236], [4.836, 4.421, 12.705], [5.006, 9.706, 12.728], [0.526, 3.422, 13.029], [10.346, 5.268, 22.906], [0.61, 4.286, 16.64], [8.681, 5.267, 19.101], [2.012, 1.856, 14.668], [1.596, 1.134, 23.2], [6.845, 9.042, 24.296], [3.341, 3.795, 24.299], [6.845, 10.516, 22.907], [1.37, 3.882, 20.153], [10.236, 2.642, 20.446], [6.845, 2.543, 22.714], [6.616, 1.114, 19.279], [5.211, 9.232, 21.215], [5.093, 2.499, 24.672], [1.595, 2.504, 24.672], [1.66, 9.235, 20.769], [6.752, 2.696, 20.62], [10.345, 3.797, 24.299], [3.346, 10.518, 22.913], [10.49, 7.764, 20.58], [6.842, 3.794, 24.298], [5.401, 5.934, 17.344], [1.595, 7.752, 24.672], [10.348, 9.046, 24.301], [1.694, 10.656, 19.287], [3.346, 2.546, 22.713], [8.741, 9.07, 20.499], [5.095, 1.132, 23.198], [5.093, 6.38, 23.192], [9.638, 2.947, 16.567], [6.848, 7.792, 22.71], [5.072, 6.724, 21.033], [8.591, 2.499, 24.67], [8.392, 10.564, 19.248], [10.316, 0.991, 19.126], [3.172, 2.836, 20.464], [8.596, 7.749, 24.665], [1.594, 6.385, 23.196], [6.999, 7.836, 20.624], [1.591, 4.946, 24.725], [8.418, 3.937, 20.669], [10.486, 6.046, 19.378], [4.998, 1.276, 21.035], [5.094, 4.94, 24.72], [1.821, 5.402, 18.607], [3.329, 6.709, 19.102], [10.351, 2.548, 22.715], [3.346, 9.044, 24.299], [3.771, 9.599, 19.243], [6.915, 6.295, 19.335], [9.633, 3.44, 18.604], [8.531, 1.378, 20.999], [8.593, 4.941, 24.721], [8.964, 7.106, 17.592], [10.348, 10.518, 22.912], [6.412, 3.741, 18.751], [6.551, 9.252, 19.18], [6.844, 5.266, 22.907], [3.302, 8.019, 20.661], [8.686, 6.651, 21.051], [5.096, 7.747, 24.665], [3.344, 7.795, 22.712], [10.356, 7.798, 22.713], [10.352, 1.152, 15.892], [8.594, 6.38, 23.194], [1.706, 6.712, 21.104], [3.342, 5.268, 22.91], [8.595, 1.13, 23.199], [5.097, 10.189, 24.724], [8.594, 10.19, 24.724], [1.597, 10.194, 24.729], [5.021, 5.411, 19.424], [7.247, 3.817, 10.573], [3.472, 4.19, 18.921], [5.235, 10.302, 19.889], [1.522, 1.444, 21.03], [1.328, 0.39, 15.509], [1.303, 5.797, 15.551], [10.908, 8.77, 18.758], [10.452, 8.931, 15.575], [1.974, 9.83, 14.128], [0.634, 6.855, 14.059], [8.641, 7.676, 14.06], [6.821, 3.508, 17.08], [3.626, 7.347, 12.775], [5.081, 3.896, 20.855], [3.102, 1.531, 19.038], [2.454, 4.929, 14.068], [4.585, 5.2, 16.109], [9.047, 3.413, 14.737], [5.458, 3.616, 15.969], [2.939, 5.216, 16.662], [8.093, 4.634, 16.953], [9.965, 8.364, 17.301], [4.643, 6.064, 14.716], [7.684, 2.09, 16.934], [3.537, 5.586, 12.988], [7.973, 6.688, 12.535], [1.976, 10.574, 16.986]]}, "run_times": ["melt and quench of 2 cells with the learned potential PET-MAD, 64 runs (171 atoms): 2,137 to 6,844 s each on 4 vCPUs (AMD EPYC, Intel Xeon).", "r²SCAN relaxation, 128 runs (171 atoms): 112 to 1,856 s each on 16 vCPUs (AMD EPYC, Intel Xeon).", "HSE06 single point, 4 runs (171 atoms): 634 to 1,281 s each on 16 vCPUs (AMD EPYC, Intel Xeon)."]}